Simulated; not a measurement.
{"formula": "NaGe2N3", "space_group": "Cmc2_1", "property": "piezoelectric response", "method": {"name": "r²SCAN, from the Berry phases and stresses of strained cells, the Born charges and the vibrations at Γ, at 0 K", "program": "dft", "known_error": "In our tests of r²SCAN on three crystals like wurtzite, d₃₃ was 2 to 20% from the measured one, and a soft crystal's coefficients, or those whose electrons' and atoms' parts largely cancel, can be much further off."}, "notes": ["The coefficients are the independent ones of one domain, in Voigt's notation, with x along a and y in the plane of a and b. e is for a held strain, and d for a free crystal. Both change sign in the inverted crystal.", "The remaining notes are on the crystal's structure and ground state.", "The gap in r²SCAN is typically 20 to 30% too narrow, by our tests."], "structure": {"cell": {"a": 9.873, "b": 5.778, "c": 5.124}, "sites": [["Na", "4a", 0, 0.1623, 0], ["Ge", "8b", 0.1681, 0.3434, 0.4676], ["N", "4a", 0, 0.243, 0.5371], ["N", "8b", 0.2091, 0.3679, 0.1125]], "relaxed_in": "r²SCAN", "starting_structure": "a calculated one from the Materials Project"}, "values": {"largest_longitudinal_e_C_per_m2": 0.57, "largest_longitudinal_d_pC_per_N": 2.6, "largest_shear_d_pC_per_N": 6.1, "size_of_hydrostatic_d_pC_per_N": 0.3, "largest_longitudinal_g_mV_m_per_N": 30.9, "largest_thickness_coupling_k2_percent": 1.3, "largest_shear_thickness_coupling_k2_percent": 3.0, "largest_clamped_film_e31f_C_per_m2": 0.64, "largest_harvesting_figure_GPa": 4.9, "e_C_per_m2": {"e15": 0.42, "e24": 0.04, "e31": 0.41, "e32": 0.14, "e33": -0.57}, "d_pC_per_N": {"d15": 6.1, "d24": 0.4, "d31": 1.7, "d32": 0.5, "d33": -2.5}, "elastic_constants_GPa": {"C11": 307, "C12": 112, "C13": 70.3, "C22": 265, "C23": 74.6, "C33": 292, "C44": 102, "C55": 68.6, "C66": 65.6}}, "ground_state": {"method": "r²SCAN", "program": "dft", "energy_above_hull_meV_per_atom": 0, "magnetic_order": "none"}, "notes_on_the_results": {"notes": ["The longitudinal e is largest in size along c, at −0.57 C/m². Of that, +0.60 comes from the electrons with the atoms held, and −1.17 from the atoms' shifts, to which the vibration at 668 cm⁻¹ (87% N and 13% Ge, by kinetic energy) gives −0.82.", "A plate's most nearly longitudinal thickness vibration has a coupling k² of up to 1.3%, with the plate's normal along c. Along it, the static permittivity with the cell held is 9.5, and the stiffness against stretching is 292 GPa. A shear thickness vibration's k² is up to 3.0%, with the normal along a. Its motion is along (x, y, z) = (0.00, 0.00, 1.00), with an e of 0.42 C/m² in size and a stiffness at zero field of 68.6 GPa. The static permittivity along that normal is 9.3.", "In a film that its substrate holds in the plane, the transverse coefficient e₃₁,f, which is the charge on its faces for a stretch in the plane, is up to 0.64 C/m² in size, with the film's normal along (x, y, z) = (0.89, 0.00, 0.46). With that normal, e₃₁,f is −0.64 C/m² for a stretch along (x, y, z) = (−0.46, 0.00, 0.89), against −0.09 for one across that. Of the −0.64, +0.41 comes from the electrons with the atoms held, and −1.05 from the atoms' shifts. The harvesting figure e₃₁,f²/ε is up to 4.9 GPa, with the normal along (x, y, z) = (0.89, 0.00, 0.46), where the film's relative permittivity is 9.4.", "In size, the largest longitudinal d is 2.6 pC/N, along (x, y, z) = (0.86, 0.00, 0.50). The largest voltage coefficient g of a plate with electrodes on its faces, which is d over the free crystal's permittivity, both along its normal, is 30.9 mV m/N, along (x, y, z) = (0.86, 0.00, 0.50). The largest shear coefficient of any cut is 6.1 pC/N in size, with the field along a, and the shear in a plane that contains the field. The hydrostatic coefficient, which is the polarisation that an equal pressure on all sides gives, is 0.3 pC/N in size. For a field along the polar axis, in whichever sense gives the larger result, the least of the three principal strain coefficients is −1.7 pC/N."]}, "run_times": {"this_property": ["r²SCAN DFPT Γ-point phonons, permittivity and Born charges with their ground state (12 atoms, 72 k-points, further k-points of its own for the field's response): 3.6 min on 4 vCPUs (AMD EPYC 7571).", "r²SCAN single point with Berry-phase polarisation, 7 runs (12 atoms, 5×5×5 k-mesh): 12 to 15 s each on 4 vCPUs (AMD EPYC), summing to 94 s.", "Together these used 21 vCPU-minutes."]}}